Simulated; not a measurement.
{"formula": "Sr5Cu", "space_group": "Cm", "property": "relaxed structure and formation energy", "method": {"name": "r²SCAN", "program": "dft", "known_error": "On alloys and other crystals with few anions or none in our tests, it missed measured formation enthalpies by 0.05 eV per atom and volumes by 1.5% on average. Its competing phases and elements may have used any of our builds. Put on one zero, their energies agreed within 0.13 meV per atom in nine of ten, but about one magnetic run in fifty ended in another state."}, "notes": ["The hull is built from a list of measured and predicted phases of these elements, in the same method. Most of those were relaxed by a learned potential and then loosely by DFT, which in a few left the potential's cell as it was.", "In our tests the cohesive energies of 22 transition metals missed by 0.4 eV per atom on average, and a compound carries its elements' errors in proportion.", "The states at the Fermi level are averaged over about 0.1 eV.", "A label such as Sr1 counts that element's sites, in the structure's order.", "The formation energy is relative to fcc Sr (ferromagnetic in r²SCAN, unlike the real metal; the moments lower that metal by about 8 meV per Sr atom) and fcc Cu.", "Our list of phases has no other structure of this formula, so none was compared.", "r²SCAN can give a metal moments that are too large, or that the real one lacks, and can choose the wrong order."], "caution": "Some of these results are doubtful; see the notes after them.", "structure": {"cell": {"a": 14.133, "b": 4.175, "c": 9.911, "beta": 103.45}, "sites": [["Sr", "2a", 0, 0, 0], ["Sr", "2a", 0.0844, 0, 0.4229], ["Sr", "2a", 0.2993, 0, 0.2139], ["Sr", "2a", 0.3936, 0, 0.6221], ["Sr", "2a", 0.7, 0, 0.7953], ["Cu", "2a", 0.7543, 0, 0.4479]], "relaxed_in": "r²SCAN", "before_relaxation": {"source": "a calculated one from the Alexandria database", "space_group": "Cm", "cell": {"a": 14.04, "b": 4.192, "c": 9.672, "beta": 102.01}, "sites": [["Sr", "2a", 0, 0, 0], ["Sr", "2a", 0.0808, 0, 0.4255], ["Sr", "2a", 0.2994, 0, 0.2108], ["Sr", "2a", 0.3923, 0, 0.6278], ["Sr", "2a", 0.6981, 0, 0.7987], ["Cu", "2a", 0.752, 0, 0.4541]]}}, "values": {"formation_energy_eV_per_atom": 0.044, "energy_above_hull_meV_per_atom": 69, "cohesive_energy_eV_per_atom": 2.1, "band_gap_eV": 0.0, "states_at_fermi_level_per_eV_per_atom": 0.63, "unenhanced_sommerfeld_coefficient_mJ_per_K2_per_mol_of_atoms": 1.49, "density_g_per_cm3": 2.93, "volume_Å3_per_atom": 47.4, "magnetic_order": "ferromagnetic", "kind_of_order_is_decided_in_this_method": false, "net_moment_μB_per_formula_unit": 0.63, "dimensions_of_bonding": 3, "is_polar": true, "nearest_neighbours_Å": {"Sr–Cu": 3.1, "Sr–Sr": 3.95}, "neighbours": {"Sr1": "11 Sr at 4.08 to 4.44 Å", "Sr2": "2 Cu at 3.15 Å (83° apart) and 9 Sr at 4.06 to 4.36 Å", "Sr3": "2 Cu at 3.29 Å (79° apart) and 11 Sr at 3.95 to 4.58 Å", "Sr4": "2 Cu at 3.10 Å (85° apart) and 11 Sr at 3.95 to 4.36 Å", "Sr5": "1 Cu at 3.70 Å and 12 Sr at 4.12 to 4.56 Å", "Cu": "7 Sr (6 at 3.10 to 3.29 and 1 at 3.70 Å)"}, "lowest_mixture_of_other_formulas": [{"formula": "Sr", "share_of_atoms": 0.667}, {"formula": "SrCu", "space_group": "P6_3/mmc", "share_of_atoms": 0.333, "formation_energy_eV_per_atom": -0.076, "structure_is_from": "the Materials Project"}], "energy_above_that_mixture_meV_per_atom": 69}, "notes_on_the_results": {"notes": ["DFT reaches this structure both by itself and after a learned potential has taken the relaxation's first steps. No distortion of lower symmetry was looked for, except any that an order of spins or orbitals brings, so the crystal may be unstable against one.", "The magnetic order is undecided, since no order with opposed spins was tried."]}, "run_times": {"relaxation_and_ground_state": ["The learned potential PET-MAD, first guess at the structure, which DFT may not use (6 atoms): 10 s on 4 vCPUs (Intel Xeon).", "r²SCAN single point, 5 runs (6 atoms): from 13 s (120 k-points, light settings) to 69 s (120 k-points, spin-polarised, light settings) on 4 vCPUs (AMD EPYC), summing to 3.4 min.", "r²SCAN relaxation, 5 runs (6 atoms): from 17 s (144 k-points, 5 steps) to 3.7 min (144 k-points, spin-polarised, 8 steps) on 16 vCPUs (AMD EPYC), summing to 8.2 min.", "r²SCAN single point with band energies (6 atoms, 400 k-points, bands at 229 k-points, spin-polarised): 2.0 min on 16 vCPUs (AMD EPYC).", "Together these used 3.0 vCPU-hours."]}}